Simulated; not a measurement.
{"material": "amorphous Zr₈₁Y₁₉ oxide", "nominal_atomic_percent": {"O": 65.58, "Y": 6.54, "Zr": 27.88}, "how_its_cells_were_made": "The learned potential PET-MAD-S 1.6 cooled 6 melts of about 99 atoms (starting temperature 3500 to 4100 K) at 78 to 250 K/ps, with its pressure corrected to DFT's, to 45% of their starting temperature, and then to 300 K in a few ps. VASP, in r²SCAN+rVV10 without spin, then relaxed each glass's atoms and volume at 0 K. Springs kept the hot anions from pairing. So fast a quench leaves more disorder than a real glass has, and the composition may really crystallise or unmix.", "cells": 6, "density": {"method": "The volume that VASP's r²SCAN+rVV10 gave after the learned potential's quench.", "known_error": "It was 4% from the measured density (root mean square) in 45 oxide glasses and dense films.", "g_per_cm3": 5.43}, "thermal_conductivity": {"method": "Calculated by the harmonic theory of Allen and Feldman, in r²SCAN+rVV10 without spin, by our plane-wave PAW DFT code. That relaxed each cell's atoms again at its volume, to 0.003 eV/Å, and found its force constants by perturbation theory, at 500 eV and Γ. They were interpolated to 4×4×4 wavevectors, with the long-ranged forces of the Born charges. A mode's diffusivity sums its couplings to the others by the heat flux, and we gave that sum's delta function a Gaussian's standard deviation of 1.1 to 1.2 meV, which is four spacings of the lower half of the modes. The modes have Bose–Einstein statistics, and the structure is frozen at every temperature. Anharmonicity, the long free paths of sound waves, any electrons' heat and a film's interfaces are left out.", "known_error": "It usually reads low, and it failed its check on films. For about 55 bulk oxide glasses at room temperature, it gave a median 0.8 of the measured value, and 0.65 to 1.1 for eight in ten. About a quarter of those were measured as diffusivities, which we multiplied by our own heat capacities. For 19 oxide and nitride films the median was 0.8 too, but that range was 0.5 to 1.6, and it predicted the changes between one laboratory's films no better than assuming none. In–Zn and In–Ga–Zn oxides read 0.45 to 0.75, and no oxide of Hf or Zr could be checked. Other temperatures are nearly unchecked, and the cold values can be much lower still, as Si₃N₄'s was at 100 K.", "numerical_tests": "In tests on three to fourteen oxide cells each, other k-points, a higher cutoff or HSE06 moved the value at 300 K by under 2%. Twice the atoms moved Al₂O₃'s by 2%, and SiO₂'s by −1 ± 8%. VASP's force constants, with our own sum, agreed within 3% in two cells.", "cautions": ["Some of these results are doubtful; see the notes after them."], "at_300_k_w_per_m_k": 1.02, "its_standard_error_over_the_cells": 0.01, "by_cell_at_300_k_w_per_m_k": {"1": 0.993, "2": 1.06, "3": 1.02, "4": 0.995, "5": 1.01, "6": 1.02}, "thermal_diffusivity_at_300_k_mm2_per_s": 0.409, "by_temperature_w_per_m_k": {"100 K": 0.499, "150 K": 0.706, "200 K": 0.85, "250 K": 0.949, "300 K": 1.02, "400 K": 1.1, "500 K": 1.15, "600 K": 1.17}, "notes_on_the_results": {"cautions": ["In cell 1, some interpolated modes away from Γ are imaginary, and are left out."]}}, "minimum_thermal_conductivity": {"method": "Cahill and Pohl's formula, for comparison, with the speeds of sound from Voigt's averages of VASP's r²SCAN+rVV10 elastic constants. For those a learned potential proposed how the ions follow a strain.", "known_error": "For about 75 oxides and nitrides, the value at 300 K was a median 1.0 times the measured one, and 0.7 to 1.6 for eight in ten. Such cells' Young's moduli average about a fifth under the measured ones, so the speeds are probably a tenth low.", "longitudinal_and_transverse_speeds_km_per_s": [5.87, 3.03], "at_300_k_w_per_m_k": 1.0, "at_high_temperature_w_per_m_k": 1.2}, "thermodynamics": {"method": "Our harmonic sums over the same r²SCAN+rVV10 modes of our DFT code, at constant volume.", "known_error": "They weren't checked against measurements. They leave out anharmonicity, expansion, the glass transition and the configurational entropy.", "heat_capacity_j_per_g_k": {"100 K": 0.179, "150 K": 0.281, "200 K": 0.36, "250 K": 0.417, "300 K": 0.458, "400 K": 0.509, "500 K": 0.537, "600 K": 0.554}, "vibrational_entropy_at_300_k_j_per_k_and_mole_of_atoms": 19.3, "zero_point_energy_mev_per_atom": 66.6}, "vibrations": {"method": "Our sums over the same harmonic r²SCAN+rVV10 modes and Allen–Feldman diffusivities of our DFT code, with the cells pooled. A participation ratio is 1 where all atoms share a mode's energy equally.", "known_error": "They weren't checked against measurements. In four cells of various glasses, VASP's wavenumbers agreed within about 5 cm⁻¹ (root mean square). So small a cell describes the lowest band poorly, and overstates a localised mode's participation ratio.", "columns": ["per cent of the modes", "their mean diffusivity in mm²/s", "per cent of the conductivity at 300 K", "their mean participation ratio at Γ", "per cent of the infrared intensity at Γ, by the Born charges of every cell"], "by_wavenumber_per_cm": {"0 to 50": [1.2, 1.216, 4.5, 0.18, 0.1], "50 to 100": [5.4, 0.666, 11.3, 0.29, 0.9], "100 to 150": [9.1, 0.529, 14.9, 0.31, 1.9], "150 to 200": [9.5, 0.49, 14.0, 0.38, 4.0], "200 to 250": [9.4, 0.439, 12.0, 0.43, 7.6], "250 to 300": [9.0, 0.371, 9.2, 0.46, 12.0], "300 to 350": [8.3, 0.321, 7.0, 0.44, 15.1], "350 to 400": [8.1, 0.32, 6.3, 0.41, 16.5], "400 to 450": [7.9, 0.322, 5.8, 0.4, 14.2], "450 to 500": [7.5, 0.309, 4.9, 0.36, 10.2], "500 to 550": [6.9, 0.288, 3.8, 0.32, 7.0], "550 to 600": [5.3, 0.264, 2.5, 0.29, 5.0], "600 to 650": [3.0, 0.217, 1.0, 0.29, 1.8], "650 to 700": [3.6, 0.247, 1.3, 0.27, 1.5], "700 to 750": [3.5, 0.246, 1.1, 0.23, 1.4], "750 to 800": [1.9, 0.166, 0.4, 0.11, 0.6], "800 to 850": [0.4, 0.068, 0.0, 0.06, 0.3]}}, "dielectric_response": {"method": "Perturbation theory in r²SCAN+rVV10 by our DFT code, on a shifted 2×2×2 mesh, with the ions' part from the harmonic modes at Γ. One soft mode can dominate that part in a cell, so these are medians over every cell.", "known_error": "These weren't themselves checked against measurements. In 356 oxide cells both constants were a median 2% above those of a method in VASP, whose static constant erred by about 25% against measured oxides. That one was 1.6 to 1.8 times too high for five of nine films with much La or Zr, and only 0.4 to 0.6 of the four highest measured constants, those of Nb₂O₅, SrTa₂O₆, LaLuO₃ and a bismuth borate.", "electronic_dielectric_constant": 4.53, "static_dielectric_constant": 23.4, "mean_born_charges_e": {"O": -2.56, "Y": 3.96, "Zr": 5.1}}, "notes_on_the_results": {"remarks": ["2 of the 6 melts showed Bragg peaks at first, and ended amorphous only when cooled again, faster."]}, "run_times": ["r²SCAN+rVV10 relaxation, perturbation theory with a field and Allen–Feldman sums in our DFT code, 6 runs (96 to 104 atoms): 456 to 634 s each on 16 vCPUs (AMD EPYC)."]}